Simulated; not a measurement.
{"formula": "Ca(BF4)F", "space_group": "C2/c", "property": "spin–orbit splittings at the band edges", "method": {"name": "r²SCAN with spin–orbit coupling", "program": "dft", "known_error": "In our tests on 11 semiconductors with no atom heavier than tellurium, r²SCAN's split-off energies were typically 5% under the measured ones (in Carrier and Wei, arXiv:cond-mat/0403409), while its gaps are usually too narrow, and its spin splittings have had only one test against measurement (Sakano et al., arXiv:1205.3005)."}, "notes": ["The bands, and so the gap, were made self-consistent with spin–orbit coupling, with no atom moved.", "The crystal has an inversion, which with time reversal keeps every level twofold, so no band's spins are split.", "The remaining notes are on the crystal's structure and ground state.", "The gap of a halide in r²SCAN is typically 25 to 35% too narrow, by our tests."], "caution": "Some of these results are doubtful; see the notes after them.", "values": {"r²SCAN_gap_without_the_coupling_eV": 7.7, "r²SCAN_gap_with_the_coupling_eV": 7.69, "valence_top_at": "Γ", "conduction_bottom_at": "Γ", "valence_spin_splitting_meV": 0, "valence_spin_splitting_coefficient_α_eV_Å": 0, "conduction_spin_splitting_meV": 0, "conduction_spin_splitting_coefficient_α_eV_Å": 0}, "structure": {"cell": {"a": 8.116, "b": 7.538, "c": 7.987, "beta": 118.88}, "sites": [["Ca", "4c", 0.25, 0.25, 0], ["B", "4e", 0, 0.1432, 0.25], ["F", "4e", 0, 0.6657, 0.25], ["F", "8f", 0.0906, 0.249, 0.1761], ["F", "8f", 0.1332, 0.0354, 0.3967]], "relaxed_in": "r²SCAN", "starting_structure": "a calculated one from the Alexandria database"}, "ground_state": {"method": "r²SCAN", "program": "dft", "energy_above_hull_meV_per_atom": 74, "magnetic_order": "none"}, "notes_on_the_results": {"notes": ["Without the coupling, the valence edge at Γ has three levels within 32 meV. With it, the second pair of levels there lies 23 meV lower than the first, and the third 68 meV lower. The closest fit to one threefold level has a split-off energy of 52 meV. That doesn't count as a value, since without the coupling another level lies only 140 meV beyond them, and may be among those pairs.", "Without the coupling, the conduction edge isn't a threefold level that lies clear of the other bands, so it gets no split-off energy."]}, "run_times": {"this_property": ["r²SCAN+SOC single point with band energies (14 atoms, 45 k-points, with a search for the band edges over many further k-points): 12 s on 16 vCPUs (AMD EPYC)."]}}